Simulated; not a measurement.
{"formula": "Ca2PtH4", "space_group": "Pmmn", "property": "electric field gradients and quadrupole couplings", "method": {"name": "r²SCAN", "program": "dft", "known_error": "In our tests on 74 crystals, 83 quadrupole couplings of various elements lay typically 10% from the measured ones, and within 25% four times in five, though small ones can be far off."}, "notes": ["The gradients are for atoms at rest. Vzz is the tensor's principal value of largest size. A coupling is the size of eQVzz/h, for the isotope's tabulated quadrupole moment Q (Stone, IAEA, INDC(NDS)-0833, 2021). A site's number counts its element's sites in the structure's order.", "Spin–orbit coupling is left out, which can move the gradients at and beside Pt. In our tests it moved some heavy elements' by next to nothing, and Bi's in Bi₂Se₃ by over half.", "Our tests had no ²H.", "The remaining notes are on the crystal's structure and ground state.", "The gap in r²SCAN is typically 20 to 30% too narrow, by our tests."], "structure": {"origin_choice": 2, "cell": {"a": 5.157, "b": 7.053, "c": 5.201}, "sites": [["Ca", "4e", 0.25, 0.5008, 0.2491], ["Pt", "2a", 0.25, 0.25, 0.7584], ["H", "4e", 0.25, 0.0174, 0.719], ["H", "4f", 0.4991, 0.25, 0.9919]], "relaxed_in": "r²SCAN", "starting_structure": "a calculated one from the Alexandria database"}, "values": {"sites": {"Ca": {"Vzz_1e21_V_per_m2": -0.7, "asymmetry": 0.62, "Vzz_axis": "at 34° to the line to its nearest atom, an H", "isotope": "43Ca", "quadrupole_coupling_size_MHz": 0.69, "highest_NQR_line_MHz": 0.142}, "Pt": {"Vzz_1e21_V_per_m2": null}, "H1": {"Vzz_1e21_V_per_m2": 1.11, "asymmetry": 0.02, "isotope": "2H", "quadrupole_coupling_size_MHz": 0.077, "highest_NQR_line_MHz": 0.058}, "H2": {"Vzz_1e21_V_per_m2": 0.51, "asymmetry": 0.04, "isotope": "2H", "quadrupole_coupling_size_MHz": 0.036, "highest_NQR_line_MHz": 0.027}}}, "ground_state": {"method": "r²SCAN", "program": "dft", "energy_above_hull_meV_per_atom": 16, "magnetic_order": "none"}, "notes_on_the_results": {"notes": ["In 10²¹ V/m², Vzz comes out as +7.74 (asymmetry 0.76) at Pt. That isn't given as a value, since it's what is left of large parts that cancel, on which our codes have disagreed."]}, "run_times": {"this_property": ["r²SCAN single point with electric field gradients (14 atoms, 200 k-points): 18 s on 4 vCPUs (Intel Xeon)."]}}